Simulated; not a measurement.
{"formula": "Ba2SrSnS4", "space_group": "Imma", "property": "Seebeck coefficient against doping and temperature", "of": {"carriers": "electrons"}, "method": {"name": "Boltzmann equation at a constant relaxation time, on HSE06's bands with spin–orbit coupling, as our own script fitted them to its levels and r²SCAN's", "program": "The DFT code and BoltzTraP2 26.3.1", "known_error": "In our only tests with gaps over 1 eV in r²SCAN, on three oxides and TiCoSb, whose gaps reach 2.2 eV, it fell short of all 14 measured coefficients, typically by a third."}, "notes": ["BoltzTraP2 interpolated the bands from 152 k-points that symmetry leaves distinct, and misses further points near the edges by about 1 meV.", "Each mass is that of one parabolic band with as many electrons and the same conductivity or Seebeck coefficient.", "The values without an axis are for grains of all orientations side by side.", "While one sign of carrier conducts, the coefficient depends on how the relaxation time changes with energy, and not on its length. The second set of values has scattering in proportion to the density of states, which in doped crystals missed measurements by more, nearly always falling short, and sometimes had the wrong sign.", "Doping only moves the Fermi level in the static crystal's bands, which is crude at 10²¹ per cm³. Phonon drag and polarons are left out, and whether the crystal can be so doped or so heated isn't calculated.", "The remaining notes are on the crystal's structure and ground state.", "The gap in r²SCAN+rVV10 is typically 20 to 30% too narrow, by our tests."], "structure": {"cell": {"a": 8.696, "b": 8.728, "c": 12.313}, "sites": [["Ba", "4a", 0, 0, 0], ["Ba", "4c", 0.25, 0.25, 0.25], ["Sr", "4d", 0.25, 0.25, 0.75], ["Sn", "4b", 0, 0, 0.5], ["S", "8h", 0, 0.0099, 0.7441], ["S", "8i", 0.2388, 0.25, 0.505]], "relaxed_in": "r²SCAN+rVV10", "starting_structure": "a calculated one from the Alexandria database"}, "values": {"net_doping_per_cm3": [1e+18, 1e+19, 1e+20, 1e+21], "seebeck_coefficient_microvolt_per_K": {"300 K": [-402, -214, -96, -43], "600 K": [-536, -344, -187, -79], "900 K": [-628, -432, -252, -110]}, "seebeck_coefficient_with_scattering_by_density_of_states_microvolt_per_K": {"300 K": [-340, -155, -29, -25], "600 K": [-437, -243, -83, -40], "900 K": [-508, -312, -137, -54]}, "seebeck_coefficient_by_axis_microvolt_per_K": {"a": {"300 K": [-403, -215, -95, -27], "600 K": [-530, -337, -176, -60], "900 K": [-611, -415, -234, -95]}, "b": {"300 K": [-403, -215, -96, -54], "600 K": [-543, -351, -198, -92], "900 K": [-645, -449, -271, -122]}, "c": {"300 K": [-400, -213, -97, -40], "600 K": [-534, -341, -184, -76], "900 K": [-623, -427, -247, -104]}}, "conductivity_over_relaxation_time_1e18_per_ohm_m_s": {"300 K": [0.055, 0.54, 4.8, 44], "600 K": [0.05, 0.5, 4.8, 43], "900 K": [0.047, 0.47, 4.6, 41]}, "conductivity_over_relaxation_time_by_axis_1e18_per_ohm_m_s": {"a": {"300 K": [0.054, 0.53, 4.8, 34], "600 K": [0.049, 0.49, 4.6, 32], "900 K": [0.044, 0.44, 4.2, 31]}, "b": {"300 K": [0.06, 0.58, 5.2, 61], "600 K": [0.056, 0.55, 5.4, 60], "900 K": [0.056, 0.56, 5.6, 58]}, "c": {"300 K": [0.051, 0.5, 4.4, 38], "600 K": [0.046, 0.46, 4.4, 37], "900 K": [0.043, 0.43, 4.1, 35]}}, "fermi_level_above_the_conduction_band_bottom_eV": {"300 K": [-0.06, 0.01, 0.13, 0.37], "600 K": [-0.18, -0.05, 0.1, 0.36], "900 K": [-0.33, -0.15, 0.05, 0.34]}, "conductivity_mass_in_electron_masses": {"300 K": [0.51, 0.52, 0.58, 0.63], "600 K": [0.56, 0.56, 0.59, 0.65], "900 K": [0.59, 0.6, 0.61, 0.68]}, "seebeck_mass_in_electron_masses": {"300 K": [0.49, 0.5, 0.74, 1.4], "600 K": [0.7, 0.72, 0.92, 1.4], "900 K": [0.94, 0.96, 1.1, 1.3]}, "highest_power_factor_over_relaxation_time_1e10_W_per_m_K2_s": {"300 K": 9.7, "600 K": 29, "900 K": 51}, "doping_at_that_power_factor_per_cm3": {"300 K": 6e+20, "600 K": 6e+20, "900 K": 7e+20}, "seebeck_coefficient_at_that_power_factor_microvolt_per_K": {"300 K": -57, "600 K": -101, "900 K": -128}, "with_a_coefficient_of_at_least_100_microvolt_per_K": {"highest_power_factor_over_relaxation_time_1e10_W_per_m_K2_s": {"300 K": 4.0}, "doping_at_that_power_factor_per_cm3": {"300 K": 8e+19}, "seebeck_coefficient_at_that_power_factor_microvolt_per_K": {"300 K": -100}}, "gap_of_these_bands_eV": 2.34}, "ground_state": {"method": "r²SCAN+rVV10", "program": "dft", "energy_above_hull_meV_per_atom": 79, "magnetic_order": "none"}, "notes_on_the_results": {"notes": ["The bands are r²SCAN's, corrected by a fit to HSE06's own levels at 35 k-points. Near the edges the fit misses a point that is left out of it by about 2 meV, on average.", "The bands have a gap of 2.34 eV, against a gap of 1.88 eV in r²SCAN with spin–orbit coupling.", "Within 0.3 eV of their bottom, the conduction bands have minima at Γ (one valley), at Γ (one valley, 0.15 eV higher), at Γ (one valley, 0.17 eV higher) and at the zone-boundary point k = (0.5, 0, 0.5) (2 valleys, 0.27 eV higher). Here k is in the reciprocal axes of the conventional cell. Valleys with a barrier of under 15 meV between them count as one.", "The highest power factor is sought among the dopings of 10¹⁷ to 10²¹ per cm³ that give the coefficient the carriers' own sign, and leave the Fermi level within 0.5 eV of the gap. At 300 K its coefficient is under 100 μV/K in size, so the carriers' own conduction of heat would leave a poor thermoelectric."]}, "run_times": {"this_property": ["r²SCAN single point, 2 runs (16 atoms): 10 s (3×3×3 k-mesh) and 25 s (108 k-points) on 4 vCPUs (AMD EPYC).", "r²SCAN single point with band energies, 2 runs (16 atoms, 3×3×3 k-mesh): 11 s (bands at 37 k-points) and 15 s (bands at 56 k-points) on 16 vCPUs (AMD EPYC).", "r²SCAN+SOC single point with band energies, 6 runs (16 atoms, 3×3×3 k-mesh): from 20 s (bands at 5 k-points) to 2.0 min (bands at 74 k-points) on 16 vCPUs (Intel Xeon), summing to 5.5 min.", "Gaussian-process model of a hybrid's correction to the bands, 3 runs: 1 to 2 s each on 4 vCPUs (AMD EPYC), summing to 4 s.", "HSE06+SOC single point with band energies, 2 runs (16 atoms, 2×2×2 k-mesh, light settings): 3.0 min (bands at 12 k-points) and 3.4 min (bands at 18 k-points) on 16 vCPUs (Intel Xeon).", "BoltzTraP2, band interpolation and Boltzmann transport (16 atoms, 10 bands, 152 irreducible k-points): 5 s on 4 vCPUs (AMD EPYC).", "BoltzTraP2, band interpolation and search for valleys (16 atoms, 10 bands, 152 irreducible k-points): 3 s on 4 vCPUs (AMD EPYC).", "Together these used 3.4 vCPU-hours."]}}